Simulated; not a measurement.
{"step": "TaBr* + H* → Ta* + HBr*", "face": "ε-TaN(10-11)", "about": "Part of a network of reactions for the thermal atomic layer deposition of TaN on itself. The slab was cut from the crystal at rev-vdW-DF2's lattice (a = 5.210, c = 2.913 Å), and is 9.2 Å thick, with its lowest 58% of atoms held and N outermost. In rev-vdW-DF2 it had the lowest surface energy of 12 endings with the film's own formula, of 4 low-index faces that aren't polar, each in its smallest cell. In rev-vdW-DF2's tests of this slab with Cl, CO and an adatom, a finer k-mesh than the energies' moved an energy of adsorption by up to 0.02 eV (0.7%), a wider cell (where the site was the same) by 0.006 eV (0.3%), and more held layers by 0.03 eV (1.1%), where the percentages are of those energies' mean size. Vibrations are taken on a rigid slab, so by the reduced mass the stretch of a bond to one of its N, other than H's, can be a quarter or more too low. The film is taken to be this form of the crystal, though it may grow in another, or be amorphous.", "method": "Plane-wave PAW DFT in our DFT code. rev-vdW-DF2 made the structures and vibrations, from starts that learned potentials proposed, and r²SCAN+rVV10, optB88-vdW and RPBE are single points on those structures. optB88-vdW is close kin to rev-vdW-DF2, so their agreement shows little, and RPBE has no dispersion, so it binds large fragments too weakly. A star marks what is adsorbed. Each fragment is alone in its cell on a clean face, where a film that grows is crowded and rough. Energies are electronic, with no zero-point energy unless they say so. The slab is Ta48N48, with its lowest 56 atoms held, in a cell of 1.12 nm² by 25 Å, with a dipole correction. Its k-mesh is 2×2 shifted for structures and 3×3 shifted for energies, which are extrapolated from a Gaussian smearing of 0.2 eV. Each energy had a search for lower electronic states. rev-vdW-DF2's also tested for a magnet, and the other methods have spin only where it found one. Wavenumbers are with the slab held still, so by the reduced mass the stretch of a bond to one of its atoms is too low, by up to about half where that atom is much the lighter. Reactants and products are each at their lowest found, and apart, from runs that aren't among those timed here. Atoms count as bonded within 1.22 times the sum of their covalent radii plus 0.1 Å, and hollows of different stacking aren't told apart.", "search": "The learned potential PET-MAD began 36 scans and 80 guesses with the bonds half made, and refined the lowest. DFT tried 1 of the lowest paths, and a lower one may exist. Moves between sites and conformers are taken to be faster than the step. One calculator jumped between all these structures, which is the likely cause of any warning on its trajectory's energy.", "known_errors": ["Against 15 barriers of small molecules on Ru, Rh, Ir and NiAl, derived from measurements (three are those of functionals that match molecular beams, one of them RPBE), the mean absolute error was 0.41 eV (46% of the mean size) in rev-vdW-DF2, 0.50 (55%) in r²SCAN+rVV10, 0.35 (39%) in optB88-vdW and 0.16 (18%) in RPBE. On average rev-vdW-DF2 put the 7 from the gas 0.56 eV (77%) too low, the 5 splittings on the surface 0.29 eV (31%) too low and the 3 recombinations 0.28 eV (22%) too high. In rev-vdW-DF2, 29 differences between them of over 0.2 eV (0.87 on average) were 58% off, and 86% had the right sign. So rev-vdW-DF2 missed our pass mark (0.2 eV and 25%, with differences under 50% off and 85% right in sign). RPBE met it. Trends between faces are barely tested. No measured case had a halogen, a precursor or a large ligand, or was on Mo or a silicide.", "In all 26 whole reactions that were checked against tabulated enthalpies (of metal halides, carbonyls and RuO₄), all four methods put the way from the gaseous precursor to the film too far uphill, by a mean 1.6 to 1.9 eV a molecule (47% to 57% of the mean size). Their spread doesn't show this error, and how it's shared among the steps is unknown.", "A random 162 steps were searched again on PET-MAD alone, about three times as hard and from another seed. In rev-vdW-DF2 its top was over 0.1 eV lower (about 14% of a typical barrier) in 24, and that much higher in 11. Only 10 of the lower ones were converged saddles that lead to the products, and those were at most 0.5 eV lower.", "As a test of the program alone, VASP made r²SCAN+rVV10 single points on the same structures for 1099 steps of smaller fragments without spin. Its barriers differed from our DFT code's by a mean 0.004 eV (0.6% of their mean size), and by at most 0.03."], "outcome": "On the lowest proposed path DFT found no saddle, and its products relaxed straight back to the reactants. The path may rise further, so the barrier is a lower bound for it. The top is no stationary point: DFT relaxed it with its reacting coordinates held where PET-MAD's path was highest, and with springs on any other bond within the adsorbate that was about to part.", "top_above_the_reactants_eV": {"r²SCAN+rVV10": 4.45, "optB88-vdW": 4.05, "RPBE": 3.95}, "reaction_energy_eV": {"rev-vdW-DF2": 3.13, "r²SCAN+rVV10": 3.39, "optB88-vdW": 3.17, "RPBE": 3.34, "range": "0.26 eV, 8% of their mean size (0.26 eV without RPBE)", "signs": "agree"}, "rates": {"about": "By transition-state theory, at kT/h over the highest in free energy of the top and the two sides, with no tunnelling, diffusion or count of equivalent paths. Where two fragments meet, a constant is per site, and is to be multiplied by both coverages. The adsorbate's atoms vibrate harmonically on a rigid slab, with imaginary modes and those under 50 cm⁻¹ raised to that, which understates the entropy of what is loosely bound.", "forward": {"rev-vdW-DF2_zero_point_change_to_the_top_eV": -0.05, "rev-vdW-DF2_prefactor_over_the_top_at_300_°C_per_s": "1.0e+14", "log10_rate_constant_per_s": {"r²SCAN+rVV10": [-33.0, -24.7, -18.8], "optB88-vdW": [-28.7, -21.1, -15.8], "RPBE": [-27.6, -20.3, -15.1], "range_without_RPBE": [4.3, 3.6, 3.0]}}, "backward": {"rev-vdW-DF2_zero_point_change_to_the_top_eV": -0.01, "rev-vdW-DF2_prefactor_over_the_top_at_300_°C_per_s": "3.0e+13", "log10_rate_constant_per_s": {"rev-vdW-DF2": [3.3, 5.1, 6.4], "r²SCAN+rVV10": [2.2, 4.3, 5.7], "optB88-vdW": [4.1, 5.8, 7.0], "RPBE": [7.0, 8.2, 9.0], "range": [4.8, 3.9, 3.3], "range_without_RPBE": [1.9, 1.5, 1.3]}}}, "in_rev-vdW-DF2": {"apart": {"TaBr*": "Ta to 2 N and 4 Ta", "H*": "H to 2 Ta", "Ta*": "Ta to 2 N and 4 Ta", "HBr*": "Br to 1 Ta"}, "along_the_path": {"before": {"eV_against_the_top_on_the_structures_mesh": -2.78, "parting_Ta1–Br2_Å": 2.6, "forming_Br2–H3_Å": 3.56, "bonded": "Ta to 1 N and 4 Ta; Br to 1 Ta; H to 1 N"}, "top": {"eV_against_the_top_on_the_structures_mesh": 0.0, "parting_Ta1–Br2_Å": 4.79, "forming_Br2–H3_Å": 1.42, "bonded": "Ta to 1 N and 4 Ta"}}, "at_the_top": {"bonds_to_the_slab_Å": {"Ta1–N(s)": [2.02], "Ta1–Ta(s)": [2.66, 2.81, 2.95, 3.21]}, "own_bonds_Å": {"Br2–H3": 1.42}, "bader_charge_e": 0.23, "bader_charges_e": {"Ta1": 0.3, "Br2": -0.26, "H3": 0.19}, "work_function_eV": {"clean": 4.28, "with_it": 4.15}, "d_band_centre_of_the_bonded_atoms_when_clean_eV": 0.9, "largest_move_of_a_slab_atom_Å": 0.31, "wavenumbers_cm-1": "152i 91i 51 78 85 93 153 175 2392", "structure_Å": "Ta1 0.00 0.00 1.12; Br2 -3.23 3.17 2.71; H3 -3.51 2.30 1.62; Ta(s) 1.05 0.28 -1.32; Ta(s) -2.32 0.23 -0.70; Ta(s) -0.34 -2.25 -0.54; Ta(s) -0.26 2.76 -0.50; N(s) 1.37 -1.21 0.26"}}, "run_times": ["a search for a fragment's poses with the learned potential PET-MAD (98 atoms): 184 s on 16 vCPUs (AMD EPYC).", "a search for a step's saddles with the learned potential PET-MAD (99 atoms): 758 s on 16 vCPUs (AMD EPYC).", "rev-vdW-DF2 search for a saddle and its ends in our DFT code, with the learned potential PET-MAD choosing the steps (99 atoms): 2,906 s on 16 vCPUs (Intel Xeon).", "rev-vdW-DF2 relaxation of a slab in our DFT code (96 atoms): 72 s on 16 vCPUs (AMD EPYC).", "rev-vdW-DF2 single point on a slab in our DFT code, with a search for lower electronic states, 3 runs (96 to 99 atoms): 51 to 1,422 s each on 16 vCPUs (Intel Xeon).", "r²SCAN+rVV10 single point on a slab in our DFT code, with a search for lower electronic states, 2 runs (96 to 99 atoms): 268 to 514 s each on 16 vCPUs (AMD EPYC, Intel Xeon).", "optB88-vdW single point on a slab in our DFT code, with a search for lower electronic states, 2 runs (96 to 99 atoms): 78 to 97 s each on 16 vCPUs (AMD EPYC).", "RPBE single point on a slab in our DFT code, with a search for lower electronic states, 2 runs (96 to 99 atoms): 72 to 153 s each on 16 vCPUs (AMD EPYC, Intel Xeon).", "rev-vdW-DF2 force constants of an adsorbate by finite differences in our DFT code (99 atoms): 544 s on 16 vCPUs (AMD EPYC)."]}